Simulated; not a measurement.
{"formula": "RbCuUS3", "space_group": "Cmcm", "property": "a calculation that gave no result", "of": {"calculation": "the dielectric response"}, "method": {"name": "the dielectric response, for the crystal as relaxed in r²SCAN", "program": "dft"}, "notes": ["Perturbation theory here doesn't take r²SCAN with spin. So this calculation moves atoms for the vibrations and the Born charges, and takes the electronic permittivity from HSE06, or failing that from PBEsol. It also repeats the whole in PBEsol, for comparison.", "The remaining notes are on the crystal's structure and ground state.", "A partly filled 5f shell has several states in r²SCAN, and a calculation can end in one that is up to 0.1 eV per atom above the lowest, with another gap and another ranking of the magnetic orders.", "The ground state's moments on uranium are the spins alone, without the orbital moments that spin–orbit coupling brings. The real moments on uranium, and their order, may be quite different, or they may vanish.", "r²SCAN puts the filled 5f levels of uranium too high and the empty ones too low, so the real gap may be much wider than r²SCAN's.", "r²SCAN can choose the wrong magnetic order, or give one to a crystal that really has none."], "caution": "The crystal's structure or ground state is in some doubt; see the notes after the results.", "structure": {"cell": {"a": 4.037, "b": 14.5, "c": 10.36}, "sites": [["Rb", "4c", 0, 0.2581, 0.25], ["Cu", "4c", 0, 0.5347, 0.25], ["U", "4a", 0, 0, 0], ["S", "4c", 0, 0.944, 0.25], ["S", "8f", 0, 0.3821, 0.5617]], "relaxed_in": "r²SCAN", "starting_structure": "a measured one from the Crystallography Open Database"}, "ground_state": {"method": "r²SCAN", "program": "dft", "energy_above_hull_meV_per_atom": 0, "magnetic_order": "ferromagnetic", "kind_of_order_is_decided_in_this_method": false}, "notes_on_the_results": {"notes": ["The electrons changed their state as the atoms were moved, so the forces give no frequencies.", "The remaining notes are on the crystal's structure and ground state.", "The magnetic order is undecided, since the lowest states are too close to rank with confidence.", "The magnetic order is in doubt, since the runs that ranked the orders may have filled the orbitals differently."]}, "run_times": {"this_calculation": ["r²SCAN finite-difference Γ-point phonons with their ground state, with its SCF unconverged (12 atoms, 144 k-points, spin-polarised): 9.4 min on 16 vCPUs (AMD EPYC).", "r²SCAN finite-difference Γ-point phonons with their ground state, stopped by an error (12 atoms, 144 k-points, spin-polarised): 93 min on 16 vCPUs (AMD EPYC).", "Together these used 27 vCPU-hours."]}}